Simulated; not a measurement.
{"formula": "VBO3", "space_group": "R-3c", "property": "the gap and the moments in a hybrid functional", "method": {"name": "a hybrid functional, starting from the crystal as relaxed in r²SCAN+U (U = 1 eV on V)", "program": "dft", "settings": {"hybrid": "B3LYP"}, "run_in": "B3LYP", "as_run": ["The DFT code calculated the crystal as relaxed in r²SCAN+U, with no atom moved and in its magnetic order, in B3LYP, which has 20% exact exchange at every range, with parameters fitted to molecules."], "in_general": "Bands and any moments are made self-consistent in the hybrid from the ground state's magnetic order, with atoms held and without spin–orbit coupling. The less a crystal screens, the more exact exchange it needs. In our tests against 125 nonmagnetic solids' measured gaps, HSE06 was mostly nearer where PBE0 gave under 5 eV, which averaged 0.5 too wide. PBE0 was nearer above. Beyond 6.5 eV both fell short. The DFT code gives the levels and the moments, and our own scripts find the band edges among them."}, "notes": ["The DFT code calculated the crystal as relaxed in r²SCAN+U, with no atom moved and in its magnetic order, in B3LYP, which has 20% exact exchange at every range, with parameters fitted to molecules."], "values": {"band_gap_by_B3LYP_in_eV": 2.92}, "structure": {"cell": {"a": 4.628, "c": 14.55}, "sites": [["V", "6b", 0, 0, 0], ["B", "6a", 0, 0, 0.25], ["O", "18e", 0.2976, 0, 0.25]], "relaxed_in": "r²SCAN+U (U = 1 eV on V)", "starting_structure": "a measured one from the Crystallography Open Database"}, "notes_on_the_results": {"notes": ["Band gap (B3LYP): 2.92 eV, indirect, from a point near k = (0, 0.28, 0.75) to Γ. Both edges belong to the majority spin. The least direct gap within one spin is 3.00 eV, at Γ. r²SCAN+U's own gap is 1.13 eV, and its least direct gap within one spin is 1.21 eV. Here k is in the reciprocal axes of the conventional cell.", "Moments in B3LYP: V 1.60 (1.61 before) μB, with a net moment of 2.00 μB per formula unit."]}, "run_times": {"this_calculation": ["B3LYP single point with band energies (10 atoms, 108 k-points, bands at 3 k-points, spin-polarised): 29 s on 16 vCPUs (Intel Xeon)."]}}